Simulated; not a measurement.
{"formula": "CeP2O6F2", "space_group": "P-3m1", "property": "effective masses", "method": {"name": "r²SCAN+rVV10 without spin–orbit coupling or phonons, as the bare bands' conductivity masses, averaged over each edge's carriers at 300 K", "program": "The DFT code and BoltzTraP2 26.3.1"}, "notes": ["A carrier's mass is the harmonic mean over directions.", "The distance to the next band is the least at one k-point, among the states within 0.1 eV of the edge.", "Values are capped at 50 mₑ. A heavier mass is only rough, and the interpolation's noise can make it far too light.", "The remaining notes are on the crystal's structure and ground state.", "The gap in r²SCAN+rVV10 is typically 20 to 30% too narrow, by our tests."], "caution": "Some of these results are doubtful; see the notes after them.", "structure": {"cell": {"a": 5.784, "c": 5.218}, "sites": [["Ce", "1a", 0, 0, 0], ["P", "2d", "1/3", "2/3", 0.3077], ["O", "6i", 0.1875, 0.8125, 0.2318], ["F", "2d", "1/3", "2/3", 0.6057]], "relaxed_in": "r²SCAN+rVV10", "starting_structure": "a calculated one, made by putting other elements into a structure from the Materials Project or the Crystallography Open Database and relaxing it with the learned potential PET-OMat"}, "values": {"electron_mass_mₑ": "over 50", "electron_masses_by_direction_mₑ": {"in the ab plane": "over 50", "along c": "over 50"}, "electron_density_of_states_mass_mₑ": 48, "effective_density_of_conduction_states_at_300_K_per_cm3": 8.3e+21, "conduction_bottom_at": "A", "distance_to_the_next_conduction_band_eV": 0.07, "hole_mass_mₑ": 2.5, "hole_masses_by_direction_mₑ": {"in the ab plane": 1.9, "along c": 6.9}, "hole_density_of_states_mass_mₑ": 2.7, "effective_density_of_valence_states_at_300_K_per_cm3": 1.1e+20, "valence_top_at": "Γ", "distance_to_the_next_valence_band_eV": 0.46}, "ground_state": {"method": "r²SCAN+rVV10", "program": "dft", "energy_above_hull_meV_per_atom": 0, "magnetic_order": "none"}, "notes_on_the_results": {"notes": ["Electrons, whose edge lies at A: 920 mₑ in the ab plane and 430 along c, with a harmonic mean of 660. Their density-of-states mass, with all bands and valleys, is 47.8 mₑ. At the edge's own wavevector, the next band lies 0.15 eV higher. Among the states within 0.1 eV of the edge, that vertical distance falls to about 0.07 eV.", "With spin–orbit coupling the conduction bottom is at L, so the electrons' masses may differ from these.", "The gap of these bands, 1.59 eV, is well under HSE06's with spin–orbit coupling, 3.03, so their edges may be other states than the real ones, or have other shapes.", "The conduction band may be cerium's 4f, which r²SCAN misplaces.", "The remaining notes are on the crystal's structure and ground state.", "The crystal's relaxation moved far from the starting structure."], "on_the_method": {"known_error": "We have no test on bands as narrow as its electrons', whose masses depend strongly on the functional, and whose real carriers often hop as small polarons."}}, "run_times": {"this_property": ["r²SCAN+rVV10 single point with band energies (11 atoms, 80 k-points, bands at 51 k-points): 10 s on 4 vCPUs (AMD EPYC).", "r²SCAN+rVV10 single point with band energies, 3 runs (11 atoms, 80 k-points): from 6 s (bands at 103 k-points) to 10 s (bands at 320 k-points) on 16 vCPUs (AMD EPYC), summing to 23 s.", "BoltzTraP2, band interpolation and Boltzmann transport (11 atoms, 8 bands, 114 irreducible k-points): 6 s on 4 vCPUs (Intel Xeon).", "Together these used 7.2 vCPU-minutes."]}}